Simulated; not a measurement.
{"formula": "C14H12Cl2Cu2N6", "space_group": "C2/c", "property": "spin–orbit splittings at the band edges", "method": {"name": "r²SCAN with spin–orbit coupling", "program": "dft", "known_error": "In our tests on 11 semiconductors with no atom heavier than tellurium, r²SCAN's split-off energies were typically 5% under the measured ones (in Carrier and Wei, arXiv:cond-mat/0403409), while its gaps are usually too narrow, and its spin splittings have had only one test against measurement (Sakano et al., arXiv:1205.3005)."}, "notes": ["The bands, and so the gap, were made self-consistent with spin–orbit coupling, with no atom moved.", "The crystal has an inversion, which with time reversal keeps every level twofold, so no band's spins are split.", "Coordinates of k are in the reciprocal axes of the conventional cell.", "The remaining notes are on the crystal's structure and ground state.", "r²SCAN binds monovalent Cu in halides too weakly against divalent Cu and the metal, by 0.3 to 0.5 eV for each Cu atom in our tests against measurement. So it makes the real CuCl, CuBr and CuI unstable, and halides with less Cu too stable.", "r²SCAN+rVV10 puts Cu's and Ag's filled d levels too high, so such a compound's gap is typically 0.6 to 1.1 eV too narrow, and can close."], "structure": {"cell": {"a": 7.28, "b": 14.938, "c": 13.283, "beta": 98.99}, "sites": [["Cu", "8f", 0.0239, 0.0173, 0.3688], ["C", "8f", 0.0086, 0.384, 0.4599], ["C", "8f", 0.0199, 0.2469, 0.9579], ["C", "8f", 0.0287, 0.2012, 0.4577], ["C", "8f", 0.0336, 0.3401, 0.955], ["C", "8f", 0.066, 0.339, 0.3771], ["C", "8f", 0.0763, 0.2469, 0.374], ["C", "8f", 0.0895, 0.1877, 0.7892], ["N", "8f", 0.0203, 0.0995, 0.9325], ["N", "8f", 0.0238, 0.1113, 0.4762], ["N", "8f", 0.0477, 0.1807, 0.8916], ["H", "8f", 0.0025, 0.456, 0.0457], ["H", "8f", 0.0737, 0.3758, 0.8907], ["H", "8f", 0.1024, 0.3797, 0.3157], ["H", "8f", 0.1203, 0.2097, 0.3121], ["H", "8f", 0.1685, 0.2494, 0.7846], ["H", "8f", 0.175, 0.13, 0.7764], ["Cl", "8f", 0.2387, 0.0441, 0.2567]], "relaxed_in": "r²SCAN+rVV10", "starting_structure": "a measured one from the Crystallography Open Database"}, "values": {"r²SCAN_gap_without_the_coupling_eV": 1.41, "r²SCAN_gap_with_the_coupling_eV": 1.38, "valence_top_at": "near k = (0, 0.92, 0)", "conduction_bottom_at": "zone-boundary point k = (0.5, 0.5, −0.5)", "valence_spin_splitting_meV": 0, "valence_spin_splitting_coefficient_α_eV_Å": 0, "conduction_spin_splitting_meV": 0, "conduction_spin_splitting_coefficient_α_eV_Å": 0}, "ground_state": {"method": "r²SCAN+rVV10", "program": "dft", "energy_above_hull_meV_per_atom": 267, "magnetic_order": "none"}, "notes_on_the_results": {"notes": ["Without the coupling, neither edge is a threefold level that lies clear of the other bands, so no split-off energy is given.", "The remaining notes are on the crystal's structure and ground state.", "Its volume ends 6% smaller than in the measured structure from which it began. The calculation leaves out thermal and zero-point expansion."]}, "run_times": {"this_property": ["r²SCAN single point, 2 runs (72 atoms): 8 s (16 k-points) and 21 s (60 k-points) on 16 vCPUs (AMD EPYC).", "r²SCAN single point with band energies, 2 runs (72 atoms, 16 k-points): 20 s (bands at 43 k-points) and 34 s (bands at 47 k-points) on 16 vCPUs (AMD EPYC).", "r²SCAN+SOC single point with band energies (72 atoms, 16 k-points, with a search for the band edges over many further k-points): 41 s on 16 vCPUs (AMD EPYC).", "Together these used 33 vCPU-minutes."]}}